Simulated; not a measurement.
{"material": "amorphous Si₀.₉B₀.₁O₁.₉₅ on monolayer WSe₂", "family": "amorphous insulators on monolayer channels", "design": {"channel": "WSe2", "host": "Si", "guest": "B", "share": 0.1, "nitrogen": 0}, "what": "one cell of amorphous Si₀.₉B₀.₁O₁.₉₅", "formula": "B4O78Si36", "method": "Quenched from the melt with the learned potential PET-MAD, which also gave the vibrations, and relaxed with its cell in r²SCAN (our DFT code). The gap with vibrations is from one snapshot, so its difference from the gap at rest is noisy. A gap is at Γ. It passes over one filled level for every 20 anions, and up to as many empty ones that are spread over fewer than ten atoms. The optical permittivity is from r²SCAN in VASP.", "check_against_measurements": {"summary": "This method failed its check, against 20 barriers for holes by photoemission on MoS₂ and WS₂ of one or more layers. A change of insulator was 1.31 eV off (root mean square), where 0.5 was allowed and predicting no change gives 1.28. The values were 1.0 eV off, and the worst, one each of TiO₂ and ZnO, 2.5 eV. Three changes of channel on silica were 0.95 eV off, against 0.57. Six conduction edges by internal photoemission were from 0.4 eV too low to 1.4 eV too high. These figures are from before hydrogen was tethered to the anions in the melt. The channel's gap, which the barrier for electrons subtracts, is unchecked, as are the density, the permittivity and the bonds.", "properties": {}}, "caveats": ["By our own rule, a cell is partly crystallised if its cations' strongest Bragg peak is over half a perfect crystal's. Glassy ones have 0.15 to 0.4 of it, and some lie between.", "The hybrid's gaps of these glasses can miss those of real films by about 2 eV either way. Silica's is 9.9 eV against a measured 8.9 (Afanas'ev and Stesmans, 2000)."], "quench_ps": 13.8, "partly_crystallised": false, "density_g_cm3": 2.286, "optical_permittivity_zz": 2.19, "gap_ev": {"r2scan": 5.842, "hse06": 6.987, "dielectric_dependent_pbe0": 9.94, "dielectric_dependent_pbe0_with_vibrations": 9.417}, "cations": {"B": {"anions_around": 3.25, "median_bond_angstrom": 1.379}, "Si": {"anions_around": 4.0, "median_bond_angstrom": 1.621}}, "largest_force_left_ev_angstrom": 0.033, "structure_from_learned_potential": {"lattice_angstrom": [[11.832, 0.0, 0.0], [0.0, 11.832, 0.0], [0.0, 0.0, 11.832]], "sites_fractional": [["O", 0.2968, 0.6936, 0.2319], ["O", 0.0406, 0.805, 0.4473], ["O", 0.4237, 0.0958, 0.327], ["O", 0.3117, 0.9355, 0.1931], ["O", 0.7515, 0.2255, 0.416], ["O", 0.539, 0.2364, 0.4679], ["O", 0.8569, 0.6796, 0.0144], ["Si", 0.3974, 0.2838, 0.8702], ["O", 0.5942, 0.8616, 0.4175], ["O", 0.9938, 0.0057, 0.4268], ["O", 0.7476, 0.4447, 0.4368], ["O", 0.6448, 0.0422, 0.4881], ["O", 0.4552, 0.3502, 0.7658], ["O", 0.4748, 0.7119, 0.8293], ["Si", 0.132, 0.406, 0.0657], ["O", 0.1115, 0.4046, 0.9292], ["Si", 0.5291, 0.6853, 0.7042], ["Si", 0.8675, 0.745, 0.898], ["O", 0.0143, 0.5302, 0.3413], ["O", 0.9908, 0.8037, 0.8903], ["O", 0.0518, 0.1326, 0.1174], ["Si", 0.1443, 0.4844, 0.5887], ["Si", 0.2646, 0.4016, 0.3718], ["Si", 0.7308, 0.3035, 0.7183], ["Si", 0.4188, 0.1978, 0.4205], ["O", 0.572, 0.4376, 0.1129], ["Si", 0.2845, 0.9431, 0.0565], ["O", 0.2663, 0.2697, 0.8377], ["O", 0.2449, 0.7218, 0.4258], ["Si", 0.9411, 0.0845, 0.0551], ["Si", 0.1588, 0.3535, 0.8095], ["Si", 0.822, 0.6848, 0.1438], ["O", 0.8635, 0.7876, 0.6577], ["O", 0.9856, 0.0129, 0.9481], ["O", 0.7342, 0.5797, 0.1641], ["O", 0.9227, 0.3311, 0.3358], ["B", 0.9895, 0.8945, 0.3915], ["O", 0.1876, 0.455, 0.7189], ["O", 0.5434, 0.5022, 0.9023], ["O", 0.6775, 0.0397, 0.9048], ["Si", 0.9804, 0.301, 0.6434], ["O", 0.0312, 0.4068, 0.5736], ["Si", 0.7959, 0.674, 0.6906], ["O", 0.4805, 0.1708, 0.8841], ["O", 0.7729, 0.4012, 0.0233], ["B", 0.6863, 0.9433, 0.4259], ["O", 0.938, 0.6546, 0.21], ["O", 0.6493, 0.2105, 0.0375], ["O", 0.7208, 0.9525, 0.7036], ["Si", 0.4305, 0.8368, 0.8667], ["Si", 0.0249, 0.4048, 0.2857], ["Si", 0.7655, 0.2707, 0.9914], ["B", 0.9344, 0.61, 0.3151], ["O", 0.2592, 0.9807, 0.4137], ["O", 0.2223, 0.1287, 0.2495], ["O", 0.3166, 0.4918, 0.2841], ["O", 0.6345, 0.6418, 0.4584], ["Si", 0.5384, 0.4578, 0.7718], ["O", 0.3084, 0.9783, 0.641], ["O", 0.1671, 0.8868, 0.0092], ["Si", 0.2279, 0.8944, 0.7131], ["Si", 0.6564, 0.1736, 0.4992], ["O", 0.7329, 0.362, 0.2345], ["O", 0.7623, 0.8359, 0.8882], ["O", 0.4022, 0.5641, 0.0784], ["O", 0.1315, 0.9491, 0.7942], ["Si", 0.0017, 0.0677, 0.5478], ["Si", 0.1414, 0.738, 0.5127], ["O", 0.5404, 0.9077, 0.8261], ["O", 0.4907, 0.7513, 0.5909], ["O", 0.8611, 0.3322, 0.7039], ["O", 0.8462, 0.6372, 0.3841], ["O", 0.7291, 0.9757, 0.3144], ["Si", 0.6108, 0.1547, 0.9179], ["O", 0.2425, 0.4497, 0.4987], ["Si", 0.3018, 0.5703, 0.1733], ["O", 0.134, 0.078, 0.5767], ["Si", 0.2599, 0.0484, 0.5352], ["O", 0.1445, 0.354, 0.3259], ["O", 0.194, 0.5225, 0.1025], ["Si", 0.6766, 0.9247, 0.8283], ["O", 0.3929, 0.8848, 0.9918], ["O", 0.8039, 0.5796, 0.5946], ["O", 0.9584, 0.1975, 0.5579], ["O", 0.065, 0.2741, 0.7487], ["O", 0.4067, 0.3563, 0.986], ["Si", 0.307, 0.0301, 0.2935], ["O", 0.4966, 0.5534, 0.6865], ["O", 0.6621, 0.4193, 0.7288], ["Si", 0.0709, 0.9124, 0.9114], ["O", 0.1718, 0.8093, 0.6247], ["Si", 0.5419, 0.7464, 0.4597], ["O", 0.2625, 0.0803, 0.0376], ["O", 0.7808, 0.8948, 0.4906], ["O", 0.3139, 0.8373, 0.7991], ["O", 0.2049, 0.292, 0.093], ["O", 0.8585, 0.0123, 0.1347], ["O", 0.0199, 0.4017, 0.1468], ["O", 0.1088, 0.6142, 0.5646], ["Si", 0.7883, 0.3411, 0.3576], ["Si", 0.1854, 0.1603, 0.1221], ["Si", 0.8204, 0.9213, 0.2332], ["Si", 0.7045, 0.4505, 0.1358], ["O", 0.8554, 0.6412, 0.8085], ["B", 0.3272, 0.7107, 0.3454], ["O", 0.7111, 0.2481, 0.8525], ["O", 0.9365, 0.8753, 0.2921], ["O", 0.9263, 0.996, 0.636], ["O", 0.6642, 0.7018, 0.7164], ["O", 0.7699, 0.8068, 0.1727], ["O", 0.3596, 0.3065, 0.3674], ["Si", 0.8199, 0.9107, 0.6176], ["Si", 0.4794, 0.4686, 0.0196], ["O", 0.3376, 0.1588, 0.524], ["O", 0.4384, 0.7133, 0.3744], ["Si", 0.7547, 0.5779, 0.4668], ["O", 0.684, 0.2124, 0.6312], ["O", 0.8758, 0.197, 0.0059]]}, "structure_after_r2scan": {"lattice_angstrom": [[11.774, -0.016, 0.284], [-0.016, 12.169, -0.19], [0.284, -0.19, 11.683]], "sites_fractional": [["O", 0.2874, 0.6755, 0.2435], ["O", 0.0423, 0.7934, 0.4389], ["O", 0.4207, 0.0963, 0.3215], ["O", 0.3054, 0.9341, 0.1917], ["O", 0.752, 0.2414, 0.43], ["O", 0.535, 0.2363, 0.4645], ["O", 0.8223, 0.6755, 0.0057], ["Si", 0.4097, 0.3021, 0.858], ["O", 0.5824, 0.8701, 0.4349], ["O", 0.0087, 0.9912, 0.4274], ["O", 0.7437, 0.4599, 0.4426], ["O", 0.6418, 0.0521, 0.4921], ["O", 0.483, 0.3661, 0.7609], ["O", 0.4765, 0.7056, 0.8248], ["Si", 0.1405, 0.3929, 0.0611], ["O", 0.1201, 0.3978, 0.9248], ["Si", 0.5403, 0.6872, 0.6976], ["Si", 0.8476, 0.7537, 0.9011], ["O", 0.0253, 0.5386, 0.3202], ["O", 0.972, 0.8094, 0.9089], ["O", 0.0436, 0.1302, 0.1313], ["Si", 0.1392, 0.4905, 0.5867], ["Si", 0.2659, 0.3978, 0.3688], ["Si", 0.7412, 0.2899, 0.7255], ["Si", 0.415, 0.1928, 0.423], ["O", 0.5704, 0.4365, 0.1155], ["Si", 0.272, 0.9362, 0.057], ["O", 0.2836, 0.2877, 0.8147], ["O", 0.254, 0.7225, 0.4408], ["Si", 0.9363, 0.0791, 0.0675], ["Si", 0.1687, 0.359, 0.797], ["Si", 0.815, 0.6764, 0.1418], ["O", 0.8721, 0.8183, 0.6599], ["O", 0.9865, 0.0179, 0.9524], ["O", 0.7352, 0.5698, 0.1729], ["O", 0.9185, 0.3493, 0.3377], ["B", 0.9947, 0.8835, 0.3903], ["O", 0.1849, 0.4654, 0.7148], ["O", 0.5642, 0.5122, 0.9068], ["O", 0.6448, 0.0357, 0.9227], ["Si", 0.9964, 0.2945, 0.6306], ["O", 0.0284, 0.4106, 0.5731], ["Si", 0.8001, 0.7064, 0.6783], ["O", 0.4804, 0.1873, 0.8775], ["O", 0.7749, 0.3892, 0.0307], ["B", 0.6781, 0.9477, 0.4354], ["O", 0.9418, 0.649, 0.1842], ["O", 0.6354, 0.2146, 0.0454], ["O", 0.7187, 0.9727, 0.7191], ["Si", 0.4209, 0.8257, 0.8586], ["Si", 0.0273, 0.4094, 0.2805], ["Si", 0.7604, 0.2611, 0.0027], ["B", 0.9427, 0.6109, 0.2923], ["O", 0.2601, 0.9792, 0.4135], ["O", 0.2194, 0.1259, 0.2506], ["O", 0.3328, 0.4755, 0.2782], ["O", 0.6394, 0.6553, 0.4429], ["Si", 0.5737, 0.4649, 0.775], ["O", 0.3094, 0.9613, 0.6401], ["O", 0.151, 0.8811, 0.0214], ["Si", 0.2238, 0.8825, 0.7135], ["Si", 0.6511, 0.1804, 0.5038], ["O", 0.7222, 0.3615, 0.2448], ["O", 0.7442, 0.8441, 0.8954], ["O", 0.4111, 0.5716, 0.0806], ["O", 0.1324, 0.9381, 0.8052], ["Si", 0.0116, 0.0681, 0.5417], ["Si", 0.1356, 0.7343, 0.5141], ["O", 0.5271, 0.9021, 0.8172], ["O", 0.4811, 0.7341, 0.5876], ["O", 0.8736, 0.2949, 0.6986], ["O", 0.8519, 0.6367, 0.3643], ["O", 0.724, 0.9688, 0.3205], ["Si", 0.6012, 0.1577, 0.9243], ["O", 0.2406, 0.4582, 0.4929], ["Si", 0.3074, 0.5585, 0.1767], ["O", 0.1363, 0.0617, 0.5905], ["Si", 0.2641, 0.0371, 0.5417], ["O", 0.1444, 0.3588, 0.3213], ["O", 0.2069, 0.5027, 0.104], ["Si", 0.6603, 0.9284, 0.8352], ["O", 0.3766, 0.8738, 0.985], ["O", 0.8102, 0.6134, 0.5799], ["O", 0.9948, 0.1999, 0.5305], ["O", 0.0843, 0.2756, 0.7313], ["O", 0.4094, 0.374, 0.9771], ["Si", 0.3038, 0.0306, 0.292], ["O", 0.5522, 0.5551, 0.6827], ["O", 0.6986, 0.4138, 0.7474], ["Si", 0.0617, 0.9091, 0.922], ["O", 0.1523, 0.809, 0.6275], ["Si", 0.5386, 0.7491, 0.4564], ["O", 0.2522, 0.068, 0.035], ["O", 0.7699, 0.9025, 0.5004], ["O", 0.3087, 0.8151, 0.7872], ["O", 0.2048, 0.2769, 0.0837], ["O", 0.8589, 0.9964, 0.1413], ["O", 0.0233, 0.3928, 0.1413], ["O", 0.0998, 0.6146, 0.5641], ["Si", 0.7831, 0.3527, 0.3656], ["Si", 0.1795, 0.1526, 0.1237], ["Si", 0.8186, 0.9095, 0.2403], ["Si", 0.7018, 0.4447, 0.1434], ["O", 0.8462, 0.6637, 0.7957], ["B", 0.3289, 0.7052, 0.35], ["O", 0.7173, 0.2337, 0.8594], ["O", 0.9337, 0.8664, 0.2964], ["O", 0.9122, 0.0274, 0.6299], ["O", 0.6668, 0.7405, 0.6988], ["O", 0.7675, 0.7952, 0.1849], ["O", 0.3477, 0.2957, 0.3792], ["Si", 0.8151, 0.9328, 0.623], ["Si", 0.4886, 0.4764, 0.0194], ["O", 0.3418, 0.1455, 0.5326], ["O", 0.4426, 0.7154, 0.3642], ["Si", 0.7575, 0.5921, 0.4562], ["O", 0.6699, 0.2167, 0.6397], ["O", 0.863, 0.1842, 0.027]]}, "run_times": ["r²SCAN and HSE06 on the channel in our DFT code, 2 runs (3 to 12 atoms): 24 to 45 s each on 16 vCPUs (AMD EPYC, Intel Xeon).", "melt, quench and vibrations of the glass with PET-MAD, 6 runs (118 atoms): 2,269 to 2,342 s each on 4 vCPUs (AMD EPYC).", "r²SCAN relaxation of the glass in our DFT code, 6 runs (118 atoms): 123 to 298 s each on 16 vCPUs (AMD EPYC).", "levels of the glass in our DFT code, once with HSE06 and twice with dielectric-dependent PBE0, 6 runs (118 atoms): 240 to 403 s each on 16 vCPUs (AMD EPYC, Intel Xeon).", "melt and quench of the film with PET-MAD, 16 runs (142 atoms): 2,464 to 4,456 s each on 4 vCPUs (AMD EPYC).", "relaxation of the sheet on the film with PET-MAD and D3, 16 runs (178 atoms): 464 to 859 s each on 4 vCPUs (AMD EPYC).", "r²SCAN+rVV10 relaxation of the stack in our DFT code, 16 runs (178 atoms): 74 to 267 s each on 16 vCPUs (AMD EPYC, Intel Xeon)."]}